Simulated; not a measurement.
{"formula": "PdIrTe4", "space_group": "P2/m", "property": "electric field gradients and quadrupole couplings", "method": {"name": "r²SCAN+rVV10", "program": "our DFT code", "known_error": "These runs use's own PAW data, which differ from the ground state's."}, "notes": ["The gradients are for atoms at rest. Vzz is the tensor's principal value of largest size. A coupling is the size of eQVzz/h, for the isotope's tabulated quadrupole moment Q (Stone, IAEA, INDC(NDS)-0833, 2021). A site's number counts its element's sites in the structure's order.", "Spin–orbit coupling is left out, which can move the gradients at and beside Ir and Te. In our tests it moved some heavy elements' by next to nothing, and Bi's in Bi₂Se₃ by over half."], "caution": "Some of these results are doubtful; see the notes after them.", "structure": {"cell": {"a": 5.288, "b": 4.011, "c": 6.95, "beta": 91.17}, "sites": [["Pd", "1a", 0, 0, 0], ["Ir", "1f", 0, 0.5, 0.5], ["Te", "2m", 0.2611, 0, 0.3502], ["Te", "2n", 0.2495, 0.5, 0.8333]], "relaxed_in": "r²SCAN+rVV10", "starting_structure": "a guess, made by putting other elements into another crystal's structure, and relaxing or resizing it with learned potentials"}, "values": {"sites": {"Pd": {"Vzz_1e21_V_per_m2": 3.65, "asymmetry": 0.52, "isotope": "105Pd", "quadrupole_coupling_size_MHz": 58.2, "highest_NQR_line_MHz": 16.7}, "Ir": {"Vzz_1e21_V_per_m2": 9.55, "asymmetry": 0.17, "Vzz_axis": "at 71° to its shortest bond (to Te)", "isotope": "191Ir", "quadrupole_coupling_size_MHz": 188, "highest_NQR_line_MHz": 94.7}, "Te1": {"Vzz_1e21_V_per_m2": 21.4, "asymmetry": 0.01}, "Te2": {"Vzz_1e21_V_per_m2": 10.7, "asymmetry": 0.36}}}, "ground_state": {"method": "r²SCAN+rVV10", "program": "our DFT code", "energy_above_hull_meV_per_atom": 1, "magnetic_order": "none"}, "notes_on_the_results": {"notes": ["By Löwdin's projections in our DFT code, Ir's d orbitals hold 8.13 electrons, and dxy + dx²−y² − (dxz + dyz)/2 − dz² is −0.01, with z along the axis of Vzz. These counts move charge from anions to cations, so they compare only between sites with like neighbours, and to about 0.03 electron. A positive imbalance makes Vzz more positive, but uneven p orbitals, which aren't counted, often outweigh it.", "The gradient at Pd is what is left of large parts that cancel. In our repeats of gradients over 0.3 × 10²¹ V/m² that passed our other checks, our DFT code's and VASP's sizes differed by over a quarter at 3 of 36 sites of Pd.", "The gradient at Ir is less sure than the known error says.", "At Pd, Te1 and Te2, a coarser mesh of k-points may change the gradient by up to a quarter, or by 0.04 × 10²¹ V/m² where it is small."]}, "run_times": {"this_property": ["Our DFT code, r²SCAN+rVV10 single point with electric field gradients (6 atoms, 2,700 k-points): 37 s on 16 vCPUs (Intel Xeon).", "Our DFT code, r²SCAN+rVV10 single point with electric field gradients on a coarser k-mesh as a check (6 atoms, 1,260 k-points): 2.4 min on 4 vCPUs (Intel Xeon).", "Our DFT code, r²SCAN+rVV10 single point (6 atoms, 600 k-points): 17 s on 16 vCPUs (AMD EPYC).", "Together these used 24 vCPU-minutes."]}}